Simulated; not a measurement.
{"formula": "Sc8Fe2Ag", "space_group": "Imm2", "property": "electric field gradients and quadrupole couplings", "method": {"name": "r²SCAN", "program": "dft", "known_error": "In our tests on 74 crystals, none a known magnet or with a U, 83 quadrupole couplings lay typically 10% from the measured ones, but small ones can be far off, and in four salts with nearly degenerate d orbitals Fe's Mössbauer splittings were mostly 1.6 to 3 times too large."}, "notes": ["The gradients are for atoms at rest. Vzz is the tensor's principal value of largest size. A coupling is the size of eQVzz/h, for the isotope's tabulated quadrupole moment Q (Stone, IAEA, INDC(NDS)-0833, 2021). A site's number counts its element's sites in the structure's order.", "The gradients are those of the magnetic state, whose order, uneven filling of the orbitals or slight distortion can give a site a gradient or an asymmetry that the structure's symmetry forbids. Where it makes a site's atoms differ, the largest is given. An NQR line leaves out the hyperfine field of that order, which would split it.", "The remaining notes are on the crystal's structure and ground state.", "r²SCAN puts the magnetic metals Cr, Fe and Co too low in energy beside many of their compounds, so one that has been made can seem unstable, most of all where that element is among its competing phases.", "r²SCAN can give a metal moments that are too large, or that the real one lacks, and can choose the wrong order."], "caution": "Some of these results are doubtful; see the notes after them.", "structure": {"cell": {"a": 4.825, "b": 14.583, "c": 6.523}, "sites": [["Sc", "2a", 0, 0, 0], ["Sc", "2b", 0, 0.5, 0.2117], ["Sc", "4d", 0, 0.1619, 0.6269], ["Sc", "4d", 0, 0.2098, 0.0974], ["Sc", "4d", 0, 0.3876, 0.7822], ["Fe", "4d", 0, 0.3335, 0.4026], ["Ag", "2a", 0, 0, 0.4154]], "relaxed_in": "r²SCAN", "starting_structure": "a calculated one from the Alexandria database"}, "values": {"sites": {"Sc1": {"Vzz_1e21_V_per_m2": 1.54, "asymmetry": 0.18, "Vzz_axis": "along a", "isotope": "45Sc", "quadrupole_coupling_size_MHz": 8.19, "highest_NQR_line_MHz": 1.75}, "Sc2": {"Vzz_1e21_V_per_m2": -2.28, "asymmetry": 0.04, "Vzz_axis": "along b", "isotope": "45Sc", "quadrupole_coupling_size_MHz": 12.2, "highest_NQR_line_MHz": 2.6}, "Sc3": {"Vzz_1e21_V_per_m2": 1.95, "asymmetry": 0.84, "Vzz_axis": "along a", "isotope": "45Sc", "quadrupole_coupling_size_MHz": 10.4, "highest_NQR_line_MHz": 2.05}, "Sc4": {"Vzz_1e21_V_per_m2": 2.14, "asymmetry": 0.08, "Vzz_axis": "at 74° to its shortest bond (to Fe)", "isotope": "45Sc", "quadrupole_coupling_size_MHz": 11.4, "highest_NQR_line_MHz": 2.44}, "Sc5": {"Vzz_1e21_V_per_m2": -1.65, "asymmetry": 0.85, "Vzz_axis": "at 21° to its shortest bond (to Fe)", "isotope": "45Sc", "quadrupole_coupling_size_MHz": 8.8, "highest_NQR_line_MHz": 1.74}, "Fe": {"Vzz_1e21_V_per_m2": -6.4, "asymmetry": 0.3}, "Ag": {"Vzz_1e21_V_per_m2": -6.28, "asymmetry": 0.15}}}, "ground_state": {"method": "r²SCAN", "program": "dft", "energy_above_hull_meV_per_atom": 82, "magnetic_order": "antiferromagnetic"}, "notes_on_the_results": {"notes": ["At Fe and Ag, a coarser mesh of k-points may change the gradient by up to a quarter, or by 0.04 × 10²¹ V/m² where it is small.", "Where the asymmetry is near 1, Vzz's sign and axis say little."]}, "run_times": {"this_property": ["r²SCAN single point with electric field gradients, 2 runs (11 atoms, spin-polarised): 2.9 min (432 k-points) and 5.4 min (960 k-points) on 16 vCPUs (AMD EPYC)."]}}